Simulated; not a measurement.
{"formula": "AlTaO4", "space_group": "Pnc2", "property": "large polarons", "method": {"name": "r²SCAN, by Fröhlich's model and Feynman's solution of it, from the band masses, the Born charges and the vibrations at Γ", "program": "dft", "known_error": "In our tests on six simple semiconductors and halides, the electrons' coupling lay within 20% of the value that follows from measurements in five (listed by Devreese, arXiv:cond-mat/0004497) and was half of it in CuCl (whose measured phonon we took from memory), and holes, edges of d or f bands and compounds of Pb, Bi or Po weren't tested."}, "notes": ["Spin–orbit coupling is left out. Where an edge is made of the levels of Ta, other than s levels, it can change that carrier's mass severalfold, and the other values change with the mass.", "Masses are in electron masses, at the polar phonons' energy from each band edge, and α is the Fröhlich coupling. The model leaves out short-range forces, which can trap a carrier whatever its α.", "Here k is in the reciprocal vectors of the cell that is given.", "The remaining notes are on the crystal's structure and ground state.", "In a wide-gap oxide of Ti, V, Nb, Ta, Mo or W, the gap in r²SCAN is typically 0 to 15% below the measured edge of absorption, by our tests."], "structure": {"cell": {"a": 4.836, "b": 4.583, "c": 5.467}, "sites": [["Al", "2a", 0, 0, 0], ["Ta", "2b", 0.5, 0, 0.3481], ["O", "4c", 0.1715, 0.2343, 0.271], ["O", "4c", 0.3202, 0.7166, 0.5442]], "relaxed_in": "r²SCAN", "starting_structure": "a calculated one from the Alexandria database"}, "values": {"electron_frohlich_coupling": null, "electron_polaron_binding_meV": null, "electron_polaron_mass_m_e": null, "hole_frohlich_coupling": 3.74, "hole_polaron_binding_meV": 334, "hole_polaron_mass_m_e": 6.6, "mean_longitudinal_polar_phonon_meV": 84}, "ground_state": {"method": "r²SCAN", "program": "dft", "energy_above_hull_meV_per_atom": 40, "magnetic_order": "none"}, "notes_on_the_results": {"notes": ["ε∞ is 4.32 and ε₀ is 20.4, and 1/ε∞ − 1/ε₀, as a mean over directions, is 0.182. The longitudinal polar modes that screen most lie between 47 and 109 meV.", "Electrons, at a point near k = (0.5, 0.21, 0): the conductivity mass is 3.4, and α uses ⟨√m⟩² = 2.6. Summed over the polar modes, α is 3.77, and with a mean phonon of 85 meV the length √(ħ/2mω) is 4.2 Å. The polaron is bound by 336 meV, and its mass is 8.8. With the band's anisotropy, the coupling adds to the polaron's mass, to first order, as α = 4.19 would in a round band. By direction and band, the masses run from about 1.8 to 7.7 or more, so one mass stands for them only roughly. So heavy a carrier, with so short a length, may really be a small polaron, which this model doesn't describe. The conductivity mass and the polaron's mass are unsure, since they depend on how the band is interpolated and averaged between the calculated directions. The band is no ellipsoid, and by a rough estimate its warping could change the polaron's mass by over a fifth. None of these numbers for the electrons counts as a value, since in r²SCAN another valley at a point near k = (0.28, 0, 0.43), or a flat stretch of the band, lies within 0.05 eV of their edge, and the model leaves that out.", "Holes, at Γ: the conductivity mass is 2.2, and α uses ⟨√m⟩² = 2.5. Summed over the polar modes, α is 3.74, and with a mean phonon of 85 meV the length √(ħ/2mω) is 4.2 Å. The polaron is bound by 334 meV, and its mass is 6.6. With the band's anisotropy, the coupling adds to the polaron's mass, to first order, as α = 4.80 would in a round band. By direction and band, the masses run from about 0.96 to 7.1 or more, so one mass stands for them only roughly. So heavy a carrier, with so short a length, may really be a small polaron, which this model doesn't describe.", "Each band within 0.12 eV of an edge is calculated out to 0.4 Å⁻¹ from it, and interpolated smoothly between the calculated directions. The conductivity mass is from the carriers' mean squared speed in those bands, by Boltzmann's weights. Their kT is set to two fifths of the phonons' energy, so that a parabolic band's current would be carried at that energy.", "For the coupling and the range of masses, a band is taken as a parabola in each direction, which understates α and the polaron's mass where it flattens further out. Where it doesn't reach the phonons' energy, the parabola is fitted where it comes nearest to that, and is rough. In the coupling, a split-off band counts by its Boltzmann factor at 300 K, or is left out if it's over 0.04 eV away and flat in some direction. A polaron's mass is the conductivity mass times the factor that Feynman's whole solution gives for the ellipsoid that best fits its band.", "The remaining notes are on the crystal's structure and ground state.", "The crystal lies 40 meV per atom above another structure of this formula, a measured one (COD 9004254) in space group Pbcn."]}, "run_times": {"this_property": ["r²SCAN DFPT Γ-point phonons, permittivity and Born charges with their ground state (12 atoms, 96 k-points, further k-points of its own for the field's response): 22 s on 16 vCPUs (Intel Xeon).", "r²SCAN single point with band energies, 4 runs (12 atoms, 96 k-points): from 9 s (bands at 1 k-point) to 22 s (bands at 99 k-points) on 4 vCPUs (Intel Xeon), summing to 57 s.", "Together these used 9.7 vCPU-minutes."]}}